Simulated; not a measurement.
{"property": "XPS core-level shifts at a defect", "host": "wurtzite AlN", "formula": "AlN", "space_group": "P6_3mc", "defect": "Ti on a site of Al next to Zn on a site of Al", "symbol": "Ti_Al–Zn_Al(0)", "charge": 0, "series": ["Core-level shifts of Ti in wurtzite AlN", "Core-level shifts of Zn in wurtzite AlN", "Core-level shifts of the host's atoms around a guest on a site of Al next to Zn on a site of Al in wurtzite AlN"], "method": "Every value is calculated by DFT, and not measured, in the plane-wave PAW program VASP 6.6.1. The cell has 160 sites, on a lattice from r²SCAN in our DFT code, with one mean-value k-point, a cutoff of 410 eV, a finer grid for the density than usual and the PAW files Al_GW, N, Ti_sv and Zn. The start is the lowest state of this charge in an earlier search of many sites, shapes and spins, in r²SCAN and HSE06. Its relaxation is in the meta-GGA r²SCAN, as a closed shell. That state's bonds, charges and core levels are used to choose at most three atoms, within 5.5 Å of the defect. On that structure, r²SCAN, the screened hybrid HSE06 and the GGA PBEsol give each one's binding energy as the difference of two total energies (ΔSCF), without and with a whole core hole. Its electron leaves the cell, the valence electrons relax, and the atoms and the other core electrons are held. The hole has no spin, and there is no spin–orbit coupling. Such an energy holds a constant of the PAW file, so only its shift is given, from a reference in the same supercell. Our own code aligns each cell with the perfect one by its far atoms' core levels, and takes out the potential of a charged defect's images, as Kumagai and Oba's point charges (Phys. Rev. B 89, 195205) in the crystal's calculated static permittivity. Bader charges are from critic2, with the smooth valence density summed in the whole density's basins, so they can differ from all-electron ones. The warm-ups start from neutral atoms' density, which in a charged cell draws a harmless warning from VASP's mixer (BRMIX).", "definitions": "A positive shift is to a higher binding energy. It's that between two peaks of one sample, with one Fermi level, in the limit of few defects. A defect that moves the Fermi level also moves all the peaks together, which isn't counted. A charged defect's own potential is counted, with no screening by free carriers or by a nearby defect of the other sign. The initial-state part is from the Kohn–Sham core level in the ground state, and the screening part is the rest, which is negative where the electrons screen the hole better than at the reference. The final state is the one that an SCF with a closed shell reached, and there are no satellites, widths or intensities. Few atoms lie beside a dilute defect, so a shift doesn't show that its peak could be seen. A small v is a vacancy.", "lab_check": "This method missed its lab check, whose mark was a mean miss of 25%. On 36 shifts of a host's atom with one or two known bonds changed, r²SCAN's mean miss was 0.63 eV, or 56% of the measured shifts' mean size (59% in HSE06 and 52% in PBEsol). Of the 34 that were measured at 0.3 eV or more, it gave 33 the right sign and 1 almost no shift, but it gave the smaller shift of Si–H in silicon the wrong sign. All are lines of O, C, Si, Ge or As, so no metal's line was checked, and none was measured at a lone defect in a bulk crystal. They are of the same bond at a surface, at an interface or in a film, where its strain, screening and charge differ. Our shift was too large in 13 of the 14 where our defect was charged (mostly O–H), and too small in 15 of the 22 where it was neutral. On 6 shifts between two forms of a guest, mostly in heavily doped or implanted samples, r²SCAN's mean miss was 2.55 eV (89%), with every sign right. Most of that miss is from two shifts in SiO₂ between forms of opposite charge, which it made about 2.5 times too large.", "known_error": "In our tests in r²SCAN, a cell about twice as large moved 35 shifts at 16 charged defects by a mean 0.02 eV (1.5% of their mean size) and at most 0.08, and 12 shifts at 6 neutral ones by a mean 0.04 eV (6%) and at most 0.15, at a deep defect in silicon. A cutoff of 600 eV with harder PAW files for the light elements moved 20 shifts by a mean 0.01 eV (0.7%). Like atoms' core levels in the perfect cells differ by up to 0.04 eV, and mostly by under 0.01, so a shift of under 0.1 eV means little. Searching 61 defects again, with three times the random moves, found a lower state at 7 of their 183 stable charges (4%).", "lines": [{"line": "Ti 2p", "atom": "Ti1", "which": "the defect's own Ti", "neighbours_in_r²SCAN": "4 N at 1.87 to 1.94 Å", "Bader_charge_in_r²SCAN_e": 2.0, "against": "the line of Ti_Al(+1) in the same crystal", "shift_eV": {"r²SCAN": -0.7, "HSE06": -0.69, "PBEsol": -0.67}, "agreement_between_methods": "The three methods agree on the sign. They span 0.03 eV, or 4% of their mean size.", "parts_in_r²SCAN_eV": {"initial_state": -0.68, "screening": -0.02}, "alignment_and_images_included_in_r²SCAN_eV": -0.45, "reference_sites_in_r²SCAN": [{"neighbours": "4 N at 1.92 to 1.93 Å", "Bader_charge_e": 2.02}]}, {"line": "Zn 2p", "atom": "Zn2", "which": "the defect's own Zn", "neighbours_in_r²SCAN": "4 N at 2.00 to 2.07 Å", "Bader_charge_in_r²SCAN_e": 1.08, "against": "the line of Zn_Al(-1) in the same crystal", "shift_eV": {"r²SCAN": 0.64, "HSE06": 0.64, "PBEsol": 0.63}, "agreement_between_methods": "The three methods agree on the sign. They span 0.01 eV, or 2% of their mean size.", "parts_in_r²SCAN_eV": {"initial_state": 0.71, "screening": -0.07}, "alignment_and_images_included_in_r²SCAN_eV": 0.44, "reference_sites_in_r²SCAN": [{"neighbours": "4 N at 2.02 to 2.03 Å", "Bader_charge_e": 1.08}]}, {"line": "N 1s", "atom": "N3", "which": "the N whose bonds the defect changes most, or one of several such, which is on or near a site of its own, 1.9 Å from the nearest part of the defect", "neighbours_in_r²SCAN": "1 Ti at 1.87 Å, 2 Al at 1.88 Å and 1 Zn at 2.07 Å", "Bader_charge_in_r²SCAN_e": -1.95, "against": "the line of N in the perfect crystal", "shift_eV": {"r²SCAN": -0.04, "HSE06": -0.01, "PBEsol": 0.0}, "agreement_between_methods": "The three methods agree that it's within 0.1 eV of zero. They span 0.04 eV.", "parts_in_r²SCAN_eV": {"initial_state": 0.41, "screening": -0.45}, "alignment_and_images_included_in_r²SCAN_eV": 0.0, "reference_sites_in_r²SCAN": [{"neighbours": "4 Al at 1.89 to 1.90 Å", "Bader_charge_e": -2.41}]}], "structure_in_r²SCAN": {"shape": "One Ti lies on a 4-fold site of Al, with 4 N at 1.87 to 1.94 Å. One Zn lies on a 4-fold site of Al, with 4 N at 2.00 to 2.07 Å. Those two atoms are 3.14 Å apart.", "largest_force_eV_per_Å": 0.02, "nearest_and_most_shifted_atoms": {"columns": "atom, x, y and z (Å from the defect's middle), Bader charge (e), and initial-state shift (eV; Al 2p, N 1s, Ti 2p and Zn 2p) from its own site in the perfect crystal, or for one of the defect's own atoms from its reference", "rows": ["Ti1 0.794 -0.460 -1.273 +2.00 -0.68", "Zn2 -0.794 0.460 1.273 +1.08 +0.71", "N3 0.903 -0.523 0.596 -1.95 +0.41", "N4 2.389 0.462 -1.855 -2.16 +0.56", "N5 0.794 -2.304 -1.855 -2.16 +0.56", "N6 -0.807 0.466 -1.853 -2.16 +0.45", "N7 -2.412 -0.519 0.616 -2.25 -0.43", "N8 -0.758 2.351 0.616 -2.25 -0.43", "N9 -0.753 0.435 3.283 -2.25 -0.38", "N10 0.791 -0.459 -4.301 -2.41 +0.29", "Al11 -2.308 -0.457 3.747 +2.41 -0.24", "Al12 -0.758 2.229 3.748 +2.41 -0.24", "Al13 -3.867 0.432 1.247 +2.41 -0.27", "Al14 -2.309 3.137 1.247 +2.41 -0.27", "Al15 0.792 -0.458 3.753 +2.41 -0.22", "Al16 -0.779 0.450 -3.764 +2.41 +0.18"]}, "references": {"Ti_Al(+1)": "One Ti lies on a 4-fold site of Al, with 4 N at 1.92 to 1.93 Å.", "Zn_Al(-1)": "One Zn lies on a 4-fold site of Al, with 4 N at 2.02 to 2.03 Å."}, "primitive_cell_Å": ["3.1071 0.0000 0.0000", "-1.5536 2.6908 0.0000", "0.0000 0.0000 4.9789"], "supercell_matrix": [[-4, 0, 0], [1, -2, 2], [2, 5, 0]], "nearest_image_Å": 12.4}, "run_times": ["r²SCAN relaxation in VASP, with core levels and a triplet's single point, 3 runs (160 atoms): 300 to 632 s each on 16 vCPUs (AMD EPYC, Intel Xeon).", "r²SCAN relaxation of the perfect cell in VASP, with core levels (160 atoms): 212 s on 16 vCPUs (AMD EPYC).", "r²SCAN single point in VASP, and its Bader charges in critic2, 4 runs (160 atoms): 268 to 374 s each on 16 vCPUs (AMD EPYC, Intel Xeon).", "r²SCAN single points without a core hole and with each, in VASP, from a semilocal warm-up, 4 runs (160 atoms): 349 to 929 s each on 16 vCPUs (AMD EPYC, Intel Xeon).", "HSE06 single point without a core hole, in VASP, from a semilocal warm-up, 4 runs (160 atoms): 420 to 705 s each on 16 vCPUs (AMD EPYC).", "HSE06 single point with a core hole, in VASP, from a semilocal warm-up, 6 runs (160 atoms): 332 to 6,598 s each on 16 vCPUs (AMD EPYC, Intel Xeon).", "PBEsol single points without a core hole and with each, in VASP, from a semilocal warm-up, 4 runs (160 atoms): 110 to 630 s each on 16 vCPUs (AMD EPYC, Intel Xeon).", "PBEsol single point without a core hole, in VASP, from a semilocal warm-up (160 atoms): 184 s on 16 vCPUs (AMD EPYC)."]}